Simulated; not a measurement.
{"formula": "Cs3B6H12Se4Br", "space_group": "P6_3mc", "property": "point defect", "of": {"defect": "Br on Se's site", "site": ["Se", "2b", "1/3", "2/3", 0.2765]}, "method": {"name": "r²SCAN supercell at one k-point, searched from several starting structures in PBEsol, corrected for its size, and set against HSE06's band edges", "program": "VASP 6.6.1, with our DFT code for the band edges and the permittivity, and pydefect 0.10.1 for the correction"}, "notes": ["The remaining notes are on the crystal's structure and ground state.", "The gap in r²SCAN is typically 20 to 30% too narrow, by our tests."], "structure": {"cell": {"a": 10.721, "c": 8.887}, "sites": [["Cs", "6c", 0.1558, 0.8442, 0], ["B", "6c", 0.2308, 0.7692, 0.3657], ["B", "6c", 0.4363, 0.5637, 0.6689], ["H", "6c", 0.4338, 0.5662, 0.8046], ["H", "6c", 0.4963, 0.5037, 0.6174], ["H", "12d", 0.1076, 0.4044, 0.3236], ["Se", "2b", "1/3", "2/3", 0.2765], ["Se", "6c", 0.2258, 0.7742, 0.5969], ["Br", "2a", 0, 0, 0.254]], "relaxed_in": "r²SCAN", "starting_structure": "a calculated one from the Materials Project"}, "values": {"host_band_gap_eV": 5.62, "stable_charges": [1, -1], "transition_levels": [{"charges": "+1/-1", "above_valence_band_eV": 2.13, "below_conduction_band_eV": 3.49}], "formation_energy_with_fermi_level_at_valence_band_top_eV": {"+1": 0.42, "-1": 4.69}, "formation_energy_with_fermi_level_in_mid_gap_eV": 1.88, "growth_for_these_energies": {"chemical_potentials_from_elements_at_0_K_eV": {"Br": -1.19, "Se": -0.09}, "in_equilibrium_with": ["solid CsBr from the Materials Project", "solid Cs₃(B₁₂H₁₂)Br from the Materials Project", "solid BSe₂ from the Materials Project", "solid Cs₄B₉Se₉ from the Materials Project"]}}, "ground_state": {"method": "r²SCAN", "program": "our DFT code", "energy_above_hull_meV_per_atom": 0, "magnetic_order": "none"}, "notes_on_the_results": {"notes": ["Charges from +1 to −1 were calculated, in a supercell of 104 atoms whose images lie 10.7 Å apart. There, at one mean-value k-point, away from Γ, VASP relaxed ten defect structures with PBEsol, and then, with r²SCAN, the best at each charge that the defect held. A relaxation stops, often at its first step in the second functional, once it is predicted to gain under 4 meV more in the first or 8 meV in the second, and that gain is counted. One that runs out of steps may have up to 50 meV left. The size correction (after Kumagai and Oba) uses a static permittivity of 5.4 to 5.9 by axis. Of two sites it is on the one that is lowest at a charge of +1, by 0.03 eV in PBEsol. Its other charges were started only there, and on another site its levels may differ.", "Aligned by the mean electrostatic potential, HSE06's valence-band top lies 0.38 eV below r²SCAN's, and its conduction-band bottom 0.23 eV above r²SCAN's, whose gap is 5.01 eV with the supercell's settings. Unless it is said below, a deep level stays put while those edges move, so its depth changes by that edge's shift.", "The level (+1/−1) takes more than one electron at once (negative U), and there the charge 0 lies 0.32 eV higher with its hole self-trapped (and its self-interaction taken out).", "At a charge of +1, it has 3 B at 2.21 Å and 6 H at 2.67 Å, where Se had 3 B at 2.06 Å and 6 H at 2.67 Å. At a charge of −1, it has 10 H at 2.94 to 3.58 Å, 3 Cs at 3.30 to 3.37 Å and 1 B at 3.46 Å, where Se had 3 B at 2.06 Å and 6 H at 2.67 to 3.46 Å (of which 2 B are now 3.71 to 3.86 Å away), and lies 2.5 Å off the site, and one H atom has moved 2.0 Å towards the defect's site.", "By these energies the crystal can't form from Br₂ and H₂ at 1000 K and 1 bar (−1.08 eV for Br and −0.71 eV for H), so the growth that needs the least of those gases is taken, whether or not it is the best.", "The following capture's numbers are only for information, and aren't settled, since one of its two states is never stable. At a charge of 0 the defect can capture an electron from the conduction-band bottom, which frees 3.81 eV. The atoms then move, by 8.3 amu^½ Å in mass-weighted distance, and give 1.28 eV to phonons, so the emission peaks at 2.53 eV. Of that relaxation, 0.18 eV is the correction for the cell's size, mostly for the ions' polarisation beyond it. The motion and its forces are only those within the cell. By the forces that set off that motion, the phonons' mean energy is 116 meV, and so the Huang–Rhys factor is 11. That makes the band 0.91 eV wide at half its height in the cold, and 0.92 eV at 300 K. The two states' parabolas cross 1.3 eV up, which is the classical barrier to capture without light. Any error in HSE06's gap passes into these energies. This capture is at the level (0/−1), 1.81 eV above the valence-band top and 3.81 eV below the conduction-band bottom. That isn't among the levels above, since the state at a charge of 0 misses being stable by 0.32 eV where it comes nearest. In that state the hole traps itself. 52% of its orbital is on one Br, with 21% on one B and 11% on one H nearby. The Br's 5 bonds to H, of 2.94 to 3.21 Å, change by between −1.01 and +0.17 Å. The Br moves 0.43 Å relative to those neighbours.", "With the Fermi level at the valence-band top, the formation energy is 2.88 eV at a charge of 0. By these runs that charge is never stable.", "With the Fermi level less than 0.93 eV below the conduction-band bottom its energy is below zero, so it would form until it had pushed the Fermi level back.", "At a charge of −1 it has moved so far that it is really an interstitial beside a vacancy. Only the nearest neighbours are listed, so longer bonds may be left out. HSE06 often makes so wide a gap too narrow, by a few tenths of an eV or, in the widest, by over 2 eV, so levels may lie further from one edge or both than is given, and one just inside the true gap may be missed. The edges' error also passes into the formation energies of charged states, and of those with a shallow or localised carrier."], "on_the_method": {"known_error": "This sort of defect wasn't checked systematically, but donors' levels deeper than 0.1 eV were 0.4 eV from measured ones on average, and anion vacancies' 0.6 eV; formation energies were 0.5 eV off for Schottky and Frenkel pairs, nearly all in halides, and a like calculation of neutral oxygen vacancies was 0.8 eV off."}}, "run_times": {"this_property": ["Our DFT code, r²SCAN single point (52 atoms, 3×3×3 k-mesh): 54 s on 4 vCPUs (Intel Xeon).", "Our DFT code, HSE06 single point with band energies (52 atoms, 12 k-points, bands at 2 k-points): 2.2 min on 32 vCPUs (AMD EPYC).", "Our DFT code, r²SCAN single point with band energies (52 atoms, 36 k-points, bands at 4 k-points): 12 s on 16 vCPUs (AMD EPYC).", "Our DFT code, r²SCAN DFPT Γ-point phonons, permittivity and Born charges with their ground state (52 atoms, 3×3×3 k-mesh, further k-points of its own for the field's response): 4.3 min on 16 vCPUs (Intel Xeon).", "pydefect, finite-size charge corrections, 18 runs: 2 to 4 s each on 4 vCPUs, summing to 38 s.", "Its runs, timed or not, include those on the perfect crystal, and any on an element, but not those behind its hull of competing phases."]}}